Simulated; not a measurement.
{"formula": "La3Cr2N6", "space_group": "I4/mmm", "property": "phonon-limited electrical resistivity", "method": {"name": "An attempt at harmonic phonons and their coupling to each spin's electrons by linear response in PBEsol, without spin–orbit coupling, and then at the Boltzmann equation with the spins held as they came out, whose result our own script scales to the converged plasma energies", "program": "dft"}, "notes": ["Magnons and disorder of the spins are left out. They add to the resistivity and mix the two spins' currents, the more so the nearer the ordering temperature is, which isn't calculated here.", "These numbers are for spins that are held in order, which can itself make directions differ. If the real crystal orders only below 300 K, or not at all, then at 300 K its current isn't polarised, and any disordered moments may scatter more than the phonons do.", "It's in PBEsol since the DFT code's linear response in r²SCAN doesn't take magnets.", "The remaining notes are on the crystal's structure and ground state.", "r²SCAN can give a metal moments that are too large, or that the real one lacks, and can choose the wrong order."], "caution": "Some of these results are doubtful; see the notes after them.", "structure": {"cell": {"a": 3.846, "c": 20.055}, "sites": [["La", "2a", 0, 0, 0], ["La", "4e", 0, 0, 0.1802], ["Cr", "4e", 0, 0, 0.3982], ["N", "4e", 0, 0, 0.3066], ["N", "8g", 0, 0.5, 0.0866]], "relaxed_in": "r²SCAN", "starting_structure": "a calculated one from the Materials Project"}, "values": {"resistivity_300K_microohm_cm": null}, "ground_state": {"method": "r²SCAN", "program": "dft", "energy_above_hull_meV_per_atom": 111, "magnetic_order": "antiferromagnetic"}, "notes_on_the_results": {"notes": ["No value is given. PBEsol loses or turns 54% of its moments, so the response would be of another state than the ground state's. Either state may be the real one.", "The run's numbers follow all the same. They may be far off.", "The DFT code relaxed the crystal again in PBEsol, starting from the ground state's magnetic order, where its volume is 3.5% smaller. The moments within its atoms' spheres are 54% below the ground state's. Linear response gave its harmonic phonons and their coupling to each spin's electrons, on a mesh that stands for a supercell 11 Å wide.", "With the spins held as they came out, the Boltzmann equation gives a perfect crystal 124 μΩ cm from phonons at 300 K, as the inverse of its mean conductivity. It is 83.2 in the plane of a and b, and 4433 along c. The mean free path, weighted by the current, is 2.14 nm. That is so short that a real crystal's resistivity would begin to saturate.", "Carriers, in PBEsol: those of each spin have a plasma energy of 2.07 eV and 0.20 states per eV per atom, with λ = 1.21 and λ_tr = 1.19. λ_tr counts each collision by how much it turns the current.", "The two spins conduct alike along every direction, so the current isn't polarised.", "By Drude's formula, the resistivity is scaled from the plasma energies on the Fermi surface's mesh to the converged ones. On half as many points along each axis of that mesh, it differs by up to 9%. For a spin that carries much of the current, the density of states on the mesh for the Fermi surface is 4% below the converged one, so λ is probably about as much too low. The phonons' own mesh wasn't refined. The phonons were calculated directly at none of the wavevectors that would double the primitive cell, so an instability there could be missed."], "on_the_method": {"known_error": "It leaves out magnons and disorder of the spins, and in our tests it gave 0.24 to 0.79 times the measured resistivities of seven magnets that are ordered at 300 K, and Fe's current a polarisation of 21%, against 77% measured in a film (arXiv:2412.20531). Those runs had passed the checks that this one failed."}}, "run_times": {"this_property": ["PBEsol single point, 2 runs (11 atoms, spin-polarised): 12 s (72 k-points) and 39 s (675 k-points) on 4 vCPUs (AMD EPYC).", "PBEsol relaxation (11 atoms, 256 k-points, spin-polarised, 7 steps): 20 s on 16 vCPUs (AMD EPYC).", "PBEsol DFPT electron–phonon coupling with its ground state and Boltzmann resistivity (11 atoms, 243 k-points, 9-point q-mesh, 4,608-point fine k- and q-mesh, spin-polarised): 50 min on 60 vCPUs (Intel Xeon).", "Together these used 50 vCPU-hours."]}}